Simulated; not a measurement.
{"formula": "CaIn", "space_group": "I4/mmm", "property": "surface energy and work function", "of": {"face": "(1 0 1)", "termination": "2 In, with Ca at 0.18 Å beneath it as cut"}, "method": {"name": "r²SCAN on a slab", "program": "dft", "known_error": "In our r²SCAN tests, work functions were 0.2 eV too low on average and up to 0.7 (37 faces of 16 crystals), and five elements' mean surface energies within 21% of measurement; compounds' are untested."}, "notes": ["The surface stress is rough: in our test on one face of a metal, it went from 0.8 to 1.9 N/m with the mesh and the thickness.", "The cut breaks 19.5 Ca–In (3.33 to 3.35 Å), 4.9 Ca–Ca (3.70 Å) and 4.9 In–In (3.21 Å) bonds per nm², for the two new faces together.", "The slab is bare and stoichiometric. A learned potential (PET-OMat) chose its cut and starting positions, from which r²SCAN relaxed it, with its middle held. A reconstruction may have been missed, and no other thickness was tried."], "structure": {"cell": {"a": 7.361, "c": 8.34}, "sites": [["Ca", "4d", 0, 0.5, 0.25], ["Ca", "4e", 0, 0, 0.2078], ["In", "8h", 0.2822, 0.2822, 0]], "relaxed_in": "r²SCAN", "starting_structure": "a calculated one from the Materials Project", "slab": {"atoms": 24, "thickness_A": 16.6, "surface_cell": {"a": 6.67, "b": 6.67, "gamma": 67.0}}}, "values": {"surface_energy_J_per_m2": 0.76, "work_function_eV": 3.34, "tensile_surface_stress_averaged_over_directions_N_per_m": 0.3, "outer_atoms_move_out_from_slab_middle_A": {"In": -0.25}}, "ground_state": {"method": "r²SCAN", "program": "dft", "energy_above_hull_meV_per_atom": 0, "magnetic_order": "none"}, "notes_on_the_results": {"notes": ["Another cut of this face gives 0.67 J/m²."]}, "run_times": {"this_property": ["The learned potential PET-OMat, first guess at the structure, which DFT may not use (8 atoms): 9 s on 4 vCPUs (AMD EPYC).", "The learned potential PET-OMat, screening and relaxations of candidate slabs, 3 runs (at most 112 atoms): from 28 s (1 face) to 2.4 min (12 faces) on 16 vCPUs, summing to 3.4 min.", "r²SCAN relaxation in a fixed cell, 6 runs (cell with vacuum): from 22 s (24 atoms, 25 k-points, 4 steps) to 55 s (48 atoms, 15 k-points, 4 steps) on 16 vCPUs (AMD EPYC), summing to 3.2 min.", "r²SCAN single point, 7 runs: from 25 s (24 atoms, 64 k-points, cell with vacuum) to 80 s (48 atoms, 32 k-points, cell with vacuum) on 16 vCPUs, summing to 4.4 min.", "r²SCAN single point, 3 runs (8 atoms): from 14 s (1,024 k-points) to 32 s (972 k-points) on 4 vCPUs (AMD EPYC), summing to 77 s.", "Together these used 3.0 vCPU-hours.", "These runs were for 6 cuts of its faces together."]}}